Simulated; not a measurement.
{"formula": "C12H8CdN10S2", "space_group": "Aea2", "property": "orbital make-up of the electronic states", "method": {"name": "r²SCAN+rVV10, with Löwdin's projections of the states", "program": "our DFT code", "known_error": "In our tests on 61 crystals, our DFT code and VASP agreed within 0.05 eV on a centre and 1 point on a share nine times in ten, but another choice of orbitals often changes a share by 10 to 60% of itself, and typically moves a centre by 0.1 eV, or by 0.3 for an early metal's d and 0.7 for a metal's p."}, "notes": ["Our DFT code projects the states on free atoms' orbitals, made orthogonal by Löwdin's method, and our own script averages over energy, so counts and shares are approximate.", "A shell's centre is the mean energy of the middle 80% of its filled states, over all its element's atoms, and its marks are the means around their 10% and 90% points. Its count includes its share of the bonds, so a formally empty shell has one too.", "What a shell has below the lowest energy that is counted, as in the 2s bands of N, O and F, is left out, so its count can be short.", "In our tests against measurement (in arXiv:1505.05245 and arXiv:2007.11150), r²SCAN put the d states of Zn and Cd 1.6 to 3.2 eV too high.", "Energies are from the valence-band top, and states are counted down to −12 eV, or −17 for Cd 4d. A shell may have gaps between its marks, so its centre is a mean and needn't be a level. Weight in a distant band can pull a mark far out, and the centre too.", "The shares of the highest filled and the lowest empty state are means over any states that are degenerate with them. Those within 0.3 eV can differ, since a flatter band nearby can outweigh that state.", "The rest of the states lies in shells that aren't named, such as most elements' outer s, or in no orbital, as between the atoms. Most metals' empty p shells aren't projected on, so their neighbours' counts and shares take in part of that weight.", "The remaining notes are on the crystal's structure and ground state.", "The gap in r²SCAN+rVV10 is typically 20 to 30% too narrow, by our tests."], "values": {"filled_shells": {"Cd 4d": {"electrons_per_atom": 10.0, "centre_eV": -6.87, "lower_mark_eV": -7.7, "upper_mark_eV": -4.9}, "C 2p": {"electrons_per_atom": 2.4, "centre_eV": -5.38, "lower_mark_eV": -9.3, "upper_mark_eV": -1.8}, "N 2p": {"electrons_per_atom": 3.4, "centre_eV": -4.47, "lower_mark_eV": -9.5, "upper_mark_eV": -1.1}, "H 1s": {"electrons_per_atom": 0.6, "centre_eV": -6.49, "lower_mark_eV": -9.8, "upper_mark_eV": -4.4}, "S 3p": {"electrons_per_atom": 4.3, "centre_eV": -1.5, "lower_mark_eV": -5.5, "upper_mark_eV": -0.1}}, "shares_within_0.3_eV_of_the_valence_band_top_percent": {"S 3p": 69, "N 2p": 28, "C 2p": 1, "Cd 4d": 1, "the rest": 2}, "shares_within_0.3_eV_of_the_conduction_band_bottom_percent": {"C 2p": 64, "N 2p": 31, "the rest": 4}, "shares_of_the_highest_filled_state_percent": {"S 3p": 68, "N 2p": 27, "Cd 4d": 1, "C 2p": 1, "the rest": 3}, "shares_of_the_lowest_empty_state_percent": {"C 2p": 65, "N 2p": 31, "the rest": 4}}, "structure": {"cell": {"a": 8.425, "b": 18.765, "c": 10.245}, "sites": [["Cd", "4a", 0, 0, -0.0037], ["C", "8b", 0.1179, 0.178, 0.165], ["C", "8b", 0.1682, 0.2403, 0.221], ["C", "8b", 0.191, 0.3987, 0.0097], ["C", "8b", 0.2031, 0.1186, 0.8096], ["C", "8b", 0.2178, 0.2379, 0.8209], ["C", "8b", 0.2498, 0.0123, 0.752], ["N", "8b", 0.1533, 0.1782, 0.8653], ["N", "8b", 0.1562, 0.0497, 0.1739], ["N", "8b", 0.1625, 0.0509, 0.8355], ["N", "8b", 0.1696, 0.4065, 0.5093], ["N", "8b", 0.1853, 0.1178, 0.2107], ["H", "8b", 0.0307, 0.1724, 0.0881], ["H", "8b", 0.1183, 0.2904, 0.1885], ["H", "8b", 0.1771, 0.2867, 0.8668], ["H", "8b", 0.2455, 0.4549, 0.2471], ["S", "8b", 0.0015, 0.3862, 0.0109]], "relaxed_in": "r²SCAN+rVV10", "starting_structure": "a measured one from the Crystallography Open Database"}, "ground_state": {"method": "r²SCAN+rVV10", "program": "our DFT code", "energy_above_hull_meV_per_atom": 256, "magnetic_order": "none"}, "run_times": {"this_property": ["Our DFT code, r²SCAN+rVV10 single point with density of states (66 atoms, 3×3×3 k-mesh, 7×7×7 k-mesh for the density of states): 3.1 min on 16 vCPUs (AMD EPYC)."]}}